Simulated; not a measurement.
{"formula": "Na", "space_group": "Im-3m", "property": "relaxed structure and ground state", "method": {"name": "BLYP", "program": "dft", "in_general": "The crystal is relaxed with density functional theory in a plane-wave PAW code, using BLYP, a GGA functional, with spin. DFT starts from a learned potential's guess (PET-MAD or PET-OMat) where that lies near the starting structure, and from the starting structure too where the guess goes far. A few collinear magnetic orders are tried wherever a moment survives, and the relaxation keeps the starting symmetry unless such an order lowers it. All this is at 0 K, for perfectly ordered crystals, without zero-point energy, spin–orbit coupling, a Hubbard U or long-range dispersion forces."}, "structure": {"cell": {"a": 4.206}, "sites": [["Na", "2a", 0, 0, 0]], "relaxed_in": "BLYP", "starting_structure": "a measured one from the Crystallography Open Database", "before_relaxation": {"space_group": "Im-3m", "cell": {"a": 4.235}, "sites": [["Na", "2a", 0, 0, 0]]}}, "values": {"volume_Å3_per_atom": 37.21, "density_g_per_cm3": 1.03, "formation_energy_eV_per_atom": 0.0, "band_gap_eV": 0.0, "magnetic_order": "none"}, "measured": ["Measured at 78 K: a = 4.235 Å (Barrett, Acta Crystallographica, 1956; COD 9011002). The relaxed volume is 2.0% smaller."], "notes_on_the_results": {"notes": ["Relaxed Na: space group Im-3m, 1 atom in the primitive cell, 37.21 Å³ per atom, 1.03 g/cm³", "Neighbours: Na has 14 Na (8 at 3.64 and 6 at 4.21 Å).", "Formation energy: 0.000 eV per atom, from bcc Na (space group Im-3m).", "Magnetism: no moments survive from a start with parallel spins. The first, coarse run had moments, which died in the relaxation.", "Band gap (BLYP): none, so it is a metal. The density of states at the Fermi level, averaged over about 0.1 eV, is 0.47 per eV per atom."]}, "run_times": {"this_calculation": ["BLYP single point (1 atom, 6×6×6 k-mesh, spin-polarised): 1 s on 4 vCPUs (AMD EPYC).", "BLYP relaxation, 3 runs (1 atom): from 2 s (18×18×18 k-mesh, 2 steps) to 4 s (14×14×14 k-mesh, spin-polarised, 4 steps) on 4 vCPUs (AMD EPYC), summing to 9 s.", "BLYP single point with band energies (1 atom, 11×11×11 k-mesh, bands at 198 k-points): 1 s on 4 vCPUs (AMD EPYC).", "Together these used 44 vCPU-seconds."]}}